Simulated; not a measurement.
{"formula": "VFeCoPt", "space_group": "Pmmm", "property": "relaxed structure and formation energy", "method": {"name": "r²SCAN", "program": "dft", "known_error": "On magnetic metals in our tests, it missed measured formation enthalpies by 0.08 eV per atom and volumes by 2% on average. Its competing phases and elements may have used any of our builds. Put on one zero, their energies agreed within 0.13 meV per atom in nine of ten, but about one magnetic run in fifty ended in another state."}, "notes": ["A learned potential took the relaxation's first steps, and DFT finished it. No distortion of lower symmetry was looked for, except any that an order of spins or orbitals brings, so the crystal may be unstable against one.", "The values with spin–orbit coupling rest on a further run, with no atom moved and the spins started along c. All the others leave it out.", "The hull is built from a list of measured and predicted phases of these elements, in the same method. Most of those were relaxed by a learned potential and then loosely by DFT, which in a few left the potential's cell as it was.", "In our tests the cohesive energies of 22 transition metals missed by 0.4 eV per atom on average, and a compound carries its elements' errors in proportion.", "The states at the Fermi level are averaged over about 0.1 eV.", "Our list of phases has no other structure of this formula, so none was compared.", "r²SCAN puts the magnetic metals Cr, Fe and Co too low in energy beside many of their compounds, so one that has been made can seem unstable, most of all where that element is among its competing phases. In our tests, the formation energies of CoSb, Co₂P, Zr₂Co, HfCo₂, FeGe, FeSi and Cr₃Si lay about 0.1 to 0.2 eV per atom above measured ones, but those of Pt's alloys with Cr or Fe (CrPt₃, FePt, FePt₃ and Fe₃Pt) lay about as far below.", "r²SCAN can give a metal moments that are too large, or that the real one lacks, and can choose the wrong order."], "structure": {"cell": {"a": 3.719, "b": 3.688, "c": 3.742}, "sites": [["V", "1a", 0, 0, 0], ["Fe", "1d", 0.5, 0, 0.5], ["Co", "1f", 0.5, 0.5, 0], ["Pt", "1g", 0, 0.5, 0.5]], "relaxed_in": "r²SCAN", "before_relaxation": {"source": "a calculated one from the Alexandria database", "space_group": "Pmmm", "cell": {"a": 3.67, "b": 3.717, "c": 3.722}, "sites": [["V", "1a", 0, 0, 0], ["Fe", "1d", 0.5, 0, 0.5], ["Co", "1f", 0.5, 0.5, 0], ["Pt", "1g", 0, 0.5, 0.5]]}}, "values": {"formation_energy_eV_per_atom": -0.319, "energy_above_hull_meV_per_atom": 130, "cohesive_energy_eV_per_atom": 5.25, "band_gap_eV": 0.0, "states_at_fermi_level_per_eV_per_atom": 0.53, "unenhanced_sommerfeld_coefficient_mJ_per_K2_per_mol_of_atoms": 1.24, "density_g_per_cm3": 11.67, "volume_Å3_per_atom": 12.83, "magnetic_order": "ferrimagnetic", "kind_of_order_is_decided_in_this_method": true, "net_moment_μB_per_formula_unit": 1.87, "formation_energy_with_spin_orbit_eV_per_atom": -0.316, "band_gap_with_spin_orbit_eV": 0.0, "states_at_fermi_level_with_spin_orbit_per_eV_per_atom": 0.53, "dimensions_of_bonding": 3, "is_polar": false, "nearest_neighbours_Å": {"Fe–Pt": 2.62, "V–Co": 2.62}, "neighbours": {"V": "4 Co at 2.62 Å, 4 Pt at 2.63 Å and 4 Fe at 2.64 Å [cuboctahedron]", "Fe": "4 Pt at 2.62 Å, 4 Co at 2.63 Å and 4 V at 2.64 Å [cuboctahedron]", "Co": "4 V at 2.62 Å, 4 Fe at 2.63 Å and 4 Pt at 2.64 Å [cuboctahedron]", "Pt": "4 Fe at 2.62 Å, 4 V at 2.63 Å and 4 Co at 2.64 Å [cuboctahedron]"}, "shortest_distances_of_other_pairs_Å": {"V–V": 3.69, "Fe–Fe": 3.69, "Co–Co": 3.69, "Pt–Pt": 3.69}, "lowest_mixture_of_other_formulas": [{"formula": "FeCo", "space_group": "Pm-3m", "share_of_atoms": 0.5, "formation_energy_eV_per_atom": -0.219, "structure_is_from": "the Materials Project"}, {"formula": "VPt", "space_group": "Pmma", "share_of_atoms": 0.5, "formation_energy_eV_per_atom": -0.678, "structure_is_from": "the Materials Project"}], "energy_above_that_mixture_meV_per_atom": 130}, "notes_on_the_results": {"notes": ["The formation energy is relative to bcc V, ferromagnetic bcc Fe, ferromagnetic fcc Co (lower in r²SCAN than its usual form) and fcc Pt."]}, "run_times": {"relaxation_and_ground_state": ["The learned potential PET-OMat, first guess at the structure, which DFT may not use (4 atoms): 9 s on 4 vCPUs (AMD EPYC).", "r²SCAN single point, 2 runs (spin-polarised): 17 s (4 atoms, 200 k-points) and 77 s (8 atoms, 320 k-points, light settings) on 4 vCPUs (AMD EPYC).", "r²SCAN relaxation (4 atoms, 686 k-points, spin-polarised, 6 steps): 24 s on 4 vCPUs (AMD EPYC).", "r²SCAN relaxation, 3 runs (spin-polarised): from 22 s (8 atoms, 392 k-points, 8 steps) to 30 s (8 atoms, 810 k-points, 4 steps) on 16 vCPUs (AMD EPYC), summing to 80 s.", "r²SCAN single point, 18 runs (light settings): from 7 s (4 atoms, 588 k-points) to 52 s (8 atoms, 320 k-points, spin-polarised) on 4 vCPUs (AMD EPYC), summing to 5.8 min.", "r²SCAN single point, 2 runs (8 atoms, spin-polarised): 17 s (7×7×7 k-mesh, light settings) and 23 s (810 k-points) on 16 vCPUs (AMD EPYC).", "r²SCAN single point with band energies (4 atoms, 4,056 k-points, bands at 667 k-points, spin-polarised): 14 s on 16 vCPUs (AMD EPYC).", "r²SCAN single point with density of states (4 atoms, 2,662 k-points, spin-polarised): 14 s on 16 vCPUs (AMD EPYC).", "r²SCAN+SOC single point with density of states (4 atoms, 2,662 k-points): 33 s on 16 vCPUs (AMD EPYC).", "Together these used 80 vCPU-minutes."]}}